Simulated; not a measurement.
{"formula": "Ta3W", "space_group": "P4/mmm", "property": "electric field gradients and quadrupole couplings", "method": {"name": "r²SCAN", "program": "dft", "known_error": "In our tests on 74 crystals, 83 quadrupole couplings of various elements lay typically 10% from the measured ones, and within 25% four times in five, though small ones can be far off."}, "notes": ["The gradients are for atoms at rest. Vzz is the tensor's principal value of largest size. A coupling is the size of eQVzz/h, for the isotope's tabulated quadrupole moment Q (Stone, IAEA, INDC(NDS)-0833, 2021). A site's number counts its element's sites in the structure's order.", "Spin–orbit coupling is left out, which can move the gradients at and beside Ta and W. In our tests it moved some heavy elements' by next to nothing, and Bi's in Bi₂Se₃ by over half.", "We haven't compared a gradient at W with measurement, so the known error doesn't cover it."], "caution": "Some of these results are doubtful; see the notes after them.", "structure": {"cell": {"a": 4.615, "c": 3.265}, "sites": [["Ta", "1a", 0, 0, 0], ["Ta", "2e", 0, 0.5, 0.5], ["W", "1c", 0.5, 0.5, 0]], "relaxed_in": "r²SCAN", "starting_structure": "a calculated one from the Alexandria database"}, "values": {"sites": {"Ta1": {"Vzz_1e21_V_per_m2": -0.91, "asymmetry": 0.0, "Vzz_axis": "along c", "isotope": "181Ta", "quadrupole_coupling_size_MHz": 70.1, "highest_NQR_line_MHz": 15.0}, "Ta2": {"Vzz_1e21_V_per_m2": 8.01, "asymmetry": 0.89, "Vzz_axis": "at right angles to c", "isotope": "181Ta", "quadrupole_coupling_size_MHz": 614, "highest_NQR_line_MHz": 121}, "W": {"Vzz_1e21_V_per_m2": 1.74, "asymmetry": 0.0}}}, "ground_state": {"method": "r²SCAN", "program": "dft", "energy_above_hull_meV_per_atom": 28, "magnetic_order": "none"}, "notes_on_the_results": {"notes": ["At Ta1, a coarser mesh of k-points changes the gradient by 22%.", "By Löwdin's projections, Ta1's d orbitals hold 4.15 electrons, and dxy + dx²−y² − (dxz + dyz)/2 − dz² is 0.00, with z along the axis of Vzz; Ta2's d orbitals hold 4.12 electrons, and dxy + dx²−y² − (dxz + dyz)/2 − dz² is −0.03, with z along the axis of Vzz. These counts move charge from anions to cations, so they compare only between sites with like neighbours, and to about 0.03 electron. A positive imbalance makes Vzz more positive, but uneven p orbitals, which aren't counted, often outweigh it.", "At W, a coarser mesh of k-points may change the gradient by up to a quarter, or by 0.04 × 10²¹ V/m² where it is small.", "Where the asymmetry is near 1, Vzz's sign and axis say little.", "The remaining notes are on the crystal's structure and ground state.", "The crystal lies 28 meV per atom above another structure of this formula, one from Alexandria in space group Immm."]}, "run_times": {"this_property": ["r²SCAN single point with electric field gradients (4 atoms, 13,872 k-points): 12 s on 16 vCPUs (AMD EPYC).", "r²SCAN single point with electric field gradients (4 atoms, 5,508 k-points): 13 s on 4 vCPUs (AMD EPYC).", "r²SCAN single point (4 atoms, 2,800 k-points): 9 s on 4 vCPUs (AMD EPYC).", "Together these used 4.7 vCPU-minutes."]}}